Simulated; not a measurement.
{"formula": "V5Se2S6", "space_group": "C2/m", "property": "Bader charges", "method": {"name": "r²SCAN, with Bader's analysis of the density", "program": "our DFT code", "known_error": "In our tests on over 100 crystals, our DFT code's and VASP's mean charges of an element differed by 0.01 e in the median, and by about 0.3 e at most, in perchlorates, where our DFT code's match a calculation with all the electrons."}, "notes": ["Sites are numbered by element in the order of the structure's list, and are given only where an element's atoms differ by 0.05 e or more.", "A Bader charge is not an oxidation state: in a salt it's usually smaller, and in an alloy it also counts how the atoms share the space.", "Our own script averages the atoms' charges, and gives any maximum of the density on a bond between two like atoms of a non-metal or metalloid to those atoms.", "The remaining notes are on the crystal's structure and ground state.", "r²SCAN can choose the wrong magnetic order, or give one to a crystal that really has none."], "caution": "The crystal's structure or ground state is in some doubt; see the notes after the results.", "structure": {"cell": {"a": 11.406, "b": 7.019, "c": 8.175, "beta": 133.5}, "sites": [["V", "2a", 0, 0, 0], ["V", "4h", 0, 0.2106, 0.5], ["V", "4i", 0.2427, 0, 0.955], ["Se", "4i", 0.3055, 0, 0.3294], ["S", "4i", 0.2112, 0, 0.6461], ["S", "8j", 0.0513, 0.2419, 0.8401]], "relaxed_in": "r²SCAN", "starting_structure": "a calculated one, made by putting other elements into a structure from the Materials Project or the Crystallography Open Database and relaxing it with the learned potential PET-OMat"}, "values": {"mean_charges_e": {"V": 1.49, "Se": -0.82, "S": -0.96}, "charges_of_unlike_sites_e": {"S1": -0.9, "S2": -1.0}, "mean_basin_volumes_Å3": {"V": 9.6, "Se": 25.2, "S": 23.1}}, "ground_state": {"method": "r²SCAN", "program": "our DFT code", "energy_above_hull_meV_per_atom": 5, "magnetic_order": "ferromagnetic"}, "notes_on_the_results": {"notes": ["The remaining notes are on the crystal's structure and ground state.", "Calculated moments can open a gap as narrow as this crystal's in one that is really a metal, as r²SCAN's do in TaSe₂, though a real gap may also be wider."]}, "run_times": {"this_property": ["Our DFT code, r²SCAN single point with Bader charges (13 atoms, 180 k-points, spin-polarised): 27 s on 16 vCPUs (AMD EPYC)."]}}